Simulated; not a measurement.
{"material": "amorphous Ba₀.₅La₀.₅O₀.₇₆N₀.₃₃ on GaSb", "family": "amorphous insulators on silicon, germanium and other cubic channels", "design": {"channel": "GaSb", "host": "Ba", "guest": "La", "share": 0.5, "nitrogen": 0.3}, "what": "one cell of amorphous Ba₀.₅La₀.₅O₀.₇₆N₀.₃₃", "formula": "Ba22La22N14O34", "method": "Quenched from the melt with the learned potential PET-MAD, which also gave the vibrations, and relaxed with its cell in r²SCAN (our DFT code). The gap with vibrations is from one snapshot, so its difference from the gap at rest is noisy. A gap is at Γ. It passes over one filled level for every 20 anions, and up to as many empty ones that are spread over fewer than ten atoms. The optical permittivity is from r²SCAN in VASP.", "check_against_measurements": {"summary": "This method failed its check, against internal photoemission from one group on 12 channels and photoemission from seven groups on silicon. Between channels, a change in the insulator's conduction edge over the channel's valence edge was 0.68 eV off (root mean square), where 0.5 was allowed and predicting no change gives 0.70. A change of insulator was 0.69 eV off for electrons, against 0.64, and 0.87 for holes, against 0.92. Without silica, both were about twice as far off as predicting no change. Against internal photoemission, the conduction edges of insulators other than silica lay 0.5 eV too low on silicon, on average, and 0.5 eV too high on germanium. Barriers for holes were 0.7 eV too high on average, and Al₂O₃'s and HfO₂'s on silicon 0.9 to 2.3 eV too high. Nine of the alloy channels weren't compared, SiGe among them. The channel's gap, which the barrier for electrons subtracts, is unchecked, as are the density, the permittivity and the bonds.", "properties": {}}, "caveats": ["By our own rule, a cell is partly crystallised if its cations' strongest Bragg peak is over half a perfect crystal's. Glassy ones have 0.15 to 0.4 of it, and some lie between.", "The hybrid's gaps of these glasses can miss those of real films by about 2 eV either way. Silica's is 9.9 eV against a measured 8.9 (Afanas'ev and Stesmans, 2000)."], "quench_ps": 13.8, "partly_crystallised": false, "density_g_cm3": 5.281, "optical_permittivity_zz": 4.638, "gap_ev": {"r2scan": 1.228, "hse06": 1.834, "dielectric_dependent_pbe0": 2.321, "dielectric_dependent_pbe0_with_vibrations": 2.01}, "cations": {"Ba": {"anions_around": 4.273, "median_bond_angstrom": 2.632}, "La": {"anions_around": 5.136, "median_bond_angstrom": 2.429}}, "largest_force_left_ev_angstrom": 0.402, "structure_from_learned_potential": {"lattice_angstrom": [[13.205, 0.0, 0.0], [0.0, 13.205, 0.0], [0.0, 0.0, 13.205]], "sites_fractional": [["Ba", 0.6683, 0.8207, 0.9611], ["Ba", 0.5997, 0.0148, 0.5144], ["N", 0.9971, 0.0732, 0.0909], ["O", 0.302, 0.1861, 0.0435], ["Ba", 0.1947, 0.086, 0.5175], ["La", 0.2292, 0.3122, 0.6568], ["La", 0.7327, 0.5173, 0.6528], ["O", 0.503, 0.9132, 0.6646], ["Ba", 0.991, 0.4391, 0.577], ["La", 0.4188, 0.967, 0.3033], ["O", 0.9058, 0.5517, 0.7178], ["N", 0.394, 0.2804, 0.6538], ["Ba", 0.1874, 0.8066, 0.9643], ["La", 0.376, 0.8878, 0.5356], ["O", 0.2001, 0.7626, 0.7688], ["N", 0.3208, 0.5968, 0.3577], ["O", 0.4532, 0.4799, 0.8537], ["Ba", 0.6172, 0.7571, 0.675], ["O", 0.5095, 0.1481, 0.8953], ["N", 0.7933, 0.4337, 0.4948], ["La", 0.9227, 0.9668, 0.9793], ["N", 0.583, 0.5545, 0.5542], ["O", 0.4669, 0.1032, 0.2051], ["N", 0.3927, 0.0608, 0.4584], ["N", 0.2386, 0.3939, 0.2284], ["O", 0.7488, 0.3527, 0.7222], ["N", 0.8422, 0.6172, 0.2663], ["O", 0.8503, 0.7959, 0.0015], ["La", 0.2025, 0.4646, 0.4067], ["O", 0.3785, 0.7049, 0.6181], ["Ba", 0.5988, 0.2458, 0.2381], ["Ba", 0.6812, 0.2067, 0.8416], ["La", 0.8246, 0.9798, 0.7266], ["Ba", 0.9492, 0.6914, 0.127], ["Ba", 0.7448, 0.497, 0.0943], ["Ba", 0.6604, 0.7125, 0.2517], ["N", 0.7438, 0.0856, 0.6144], ["N", 0.0727, 0.9376, 0.9023], ["O", 0.7508, 0.3458, 0.9654], ["La", 0.9909, 0.1781, 0.7498], ["O", 0.2884, 0.9535, 0.6733], ["Ba", 0.9218, 0.0861, 0.4883], ["La", 0.1253, 0.9399, 0.7344], ["O", 0.4589, 0.3501, 0.1207], ["O", 0.2404, 0.2812, 0.4813], ["O", 0.2751, 0.8889, 0.2492], ["La", 0.6231, 0.4419, 0.4125], ["O", 0.0323, 0.4072, 0.3928], ["O", 0.5239, 0.7425, 0.8441], ["La", 0.4049, 0.4928, 0.2333], ["Ba", 0.1434, 0.1301, 0.9576], ["O", 0.5481, 0.5736, 0.3127], ["O", 0.6131, 0.248, 0.4564], ["O", 0.4558, 0.3563, 0.3379], ["O", 0.7679, 0.8178, 0.7781], ["O", 0.8446, 0.0911, 0.8668], ["N", 0.5074, 0.8364, 0.4072], ["La", 0.4665, 0.6616, 0.4492], ["O", 0.2224, 0.4915, 0.6076], ["Ba", 0.4172, 0.3133, 0.9341], ["La", 0.3393, 0.2513, 0.1985], ["O", 0.9926, 0.3061, 0.9116], ["Ba", 0.4264, 0.4925, 0.6698], ["Ba", 0.4, 0.096, 0.7384], ["La", 0.8638, 0.4218, 0.8578], ["O", 0.0469, 0.7797, 0.2732], ["La", 0.2105, 0.7421, 0.3372], ["O", 0.9251, 0.5476, 0.9739], ["O", 0.6259, 0.6618, 0.0695], ["La", 0.7564, 0.263, 0.5708], ["La", 0.8735, 0.4472, 0.319], ["N", 0.1633, 0.1571, 0.7424], ["Ba", 0.0923, 0.9697, 0.2321], ["N", 0.9818, 0.0137, 0.6533], ["La", 0.8655, 0.6783, 0.8425], ["O", 0.0726, 0.0861, 0.3768], ["O", 0.3301, 0.9139, 0.9135], ["O", 0.9434, 0.251, 0.6002], ["O", 0.7152, 0.3931, 0.2553], ["Ba", 0.8747, 0.2255, 0.0649], ["Ba", 0.075, 0.4315, 0.053], ["La", 0.3776, 0.8202, 0.7769], ["Ba", 0.4294, 0.0381, 0.0223], ["N", 0.7171, 0.5904, 0.8287], ["Ba", 0.9429, 0.7061, 0.413], ["La", 0.4257, 0.2426, 0.4798], ["O", 0.9526, 0.3633, 0.1709], ["O", 0.1057, 0.6226, 0.4582], ["La", 0.5634, 0.5882, 0.9159], ["Ba", 0.0783, 0.2589, 0.2874], ["O", 0.2188, 0.8133, 0.4951], ["La", 0.2033, 0.6708, 0.6069]]}, "structure_after_r2scan": {"lattice_angstrom": [[13.162, -0.33, 0.289], [-0.33, 12.607, 0.534], [0.289, 0.534, 12.957]], "sites_fractional": [["Ba", 0.5869, 0.8634, 0.9817], ["Ba", 0.6549, 0.0416, 0.4619], ["N", 0.9397, 0.0641, 0.0817], ["O", 0.2196, 0.2472, 0.0892], ["Ba", 0.2201, 0.041, 0.5025], ["La", 0.2067, 0.2927, 0.618], ["La", 0.7214, 0.488, 0.6604], ["O", 0.5884, 0.9712, 0.6427], ["Ba", 0.9973, 0.4878, 0.5715], ["La", 0.4445, 0.963, 0.3017], ["O", 0.894, 0.5356, 0.7261], ["N", 0.3729, 0.2771, 0.639], ["Ba", 0.2223, 0.8079, 0.0652], ["La", 0.4346, 0.9077, 0.5674], ["O", 0.1862, 0.7491, 0.7674], ["N", 0.3327, 0.6409, 0.3341], ["O", 0.3961, 0.5452, 0.8605], ["Ba", 0.6154, 0.7314, 0.6541], ["O", 0.4596, 0.1924, 0.9114], ["N", 0.805, 0.4432, 0.4865], ["La", 0.8963, 0.9508, 0.9556], ["N", 0.5789, 0.5367, 0.5541], ["O", 0.5224, 0.0654, 0.1654], ["N", 0.4308, 0.0665, 0.4452], ["N", 0.2483, 0.4448, 0.2187], ["O", 0.7622, 0.3129, 0.7358], ["N", 0.8401, 0.6134, 0.2229], ["O", 0.8152, 0.7744, 0.9755], ["La", 0.2058, 0.5017, 0.3876], ["O", 0.4014, 0.7125, 0.6303], ["Ba", 0.5717, 0.27, 0.1725], ["Ba", 0.6584, 0.2022, 0.8885], ["La", 0.7503, 0.9644, 0.7252], ["Ba", 0.9599, 0.6913, 0.0769], ["Ba", 0.7401, 0.5044, 0.0782], ["Ba", 0.6804, 0.7292, 0.2224], ["N", 0.8221, 0.0732, 0.5819], ["N", 0.1189, 0.9362, 0.9617], ["O", 0.7572, 0.3182, 0.9985], ["La", 0.978, 0.1553, 0.714], ["O", 0.3362, 0.9327, 0.7233], ["Ba", 0.9514, 0.9272, 0.5665], ["La", 0.1348, 0.9312, 0.7857], ["O", 0.4515, 0.3945, 0.093], ["O", 0.2366, 0.2743, 0.4316], ["O", 0.2847, 0.9297, 0.2131], ["La", 0.6329, 0.4439, 0.4061], ["O", 0.0338, 0.5041, 0.3615], ["O", 0.5361, 0.7567, 0.8367], ["La", 0.4354, 0.5423, 0.204], ["Ba", 0.0945, 0.1471, 0.9713], ["O", 0.5654, 0.5927, 0.3127], ["O", 0.6271, 0.251, 0.4852], ["O", 0.4645, 0.3673, 0.3161], ["O", 0.8014, 0.7969, 0.6677], ["O", 0.7226, 0.013, 0.8948], ["N", 0.5402, 0.8481, 0.4149], ["La", 0.4737, 0.6699, 0.4447], ["O", 0.2246, 0.4945, 0.5846], ["Ba", 0.3515, 0.3505, 0.9456], ["La", 0.3087, 0.2916, 0.2372], ["O", 0.008, 0.278, 0.8458], ["Ba", 0.4119, 0.4853, 0.6716], ["Ba", 0.4331, 0.1106, 0.7425], ["La", 0.8845, 0.3956, 0.866], ["O", 0.0745, 0.7809, 0.2277], ["La", 0.2206, 0.7834, 0.3388], ["O", 0.9204, 0.5257, 0.9784], ["O", 0.5601, 0.6493, 0.086], ["La", 0.7901, 0.26, 0.5655], ["La", 0.8768, 0.443, 0.307], ["N", 0.14, 0.1119, 0.6775], ["Ba", 0.0747, 0.9891, 0.2086], ["N", 0.9489, 0.9686, 0.7753], ["La", 0.8447, 0.683, 0.814], ["O", 0.0619, 0.0213, 0.4009], ["O", 0.3973, 0.8715, 0.9687], ["O", 0.9858, 0.2859, 0.5671], ["O", 0.7197, 0.3727, 0.2441], ["Ba", 0.8273, 0.1963, 0.1493], ["Ba", 0.0932, 0.4039, 0.1077], ["La", 0.3625, 0.776, 0.8214], ["Ba", 0.3732, 0.0524, 0.0425], ["N", 0.6929, 0.5868, 0.8072], ["Ba", 0.9519, 0.694, 0.3678], ["La", 0.4448, 0.2481, 0.4747], ["O", 0.9652, 0.3039, 0.2269], ["O", 0.1138, 0.6795, 0.4706], ["La", 0.5483, 0.588, 0.9203], ["Ba", 0.0386, 0.2219, 0.3952], ["O", 0.277, 0.8466, 0.4891], ["La", 0.2209, 0.6893, 0.6079]]}, "run_times": ["r²SCAN and HSE06 on the channel's crystal in our DFT code (8 atoms): 64 s on 16 vCPUs (AMD EPYC).", "melt, quench and vibrations of the glass with PET-MAD, 6 runs (92 atoms): 828 to 2,123 s each on 4 vCPUs (AMD EPYC, Intel Xeon).", "r²SCAN relaxation of the glass in our DFT code, with no result: 1,116 s on 16 vCPUs (Intel Xeon).", "r²SCAN relaxation of the glass in our DFT code, 5 runs (92 atoms): 292 to 811 s each on 16 vCPUs (AMD EPYC, Intel Xeon).", "levels of the glass in our DFT code, once with HSE06 and twice with dielectric-dependent PBE0, 5 runs (92 atoms): 392 to 921 s each on 16 vCPUs (AMD EPYC, Intel Xeon).", "melt and quench of the insulator on the channel with PET-MAD, 10 runs (236 atoms): 572 to 1,207 s each on 16 vCPUs (AMD EPYC, Intel Xeon).", "r²SCAN relaxation of the stack in our DFT code, 10 runs (236 atoms): 625 to 1,479 s each on 16 vCPUs (AMD EPYC, Intel Xeon)."]}